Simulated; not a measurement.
{"formula": "Ba3CoON2", "space_group": "P4/mmm", "property": "altermagnetism and spin splitting", "method": {"name": "r²SCAN", "program": "dft", "known_error": "Its classing of a given order agreed with a second analysis for all 137 antiferromagnets in our tests, so it is as sure as the calculated order and structure."}, "notes": ["These values belong to the calculated collinear order, which may well not be the real one, and another order would have others.", "In the calculated order, spins are opposed in half of the Co–Co pairs at 4.06 Å and in all at 5.74 Å. The real crystal's pattern can be another.", "The remaining notes are on the crystal's structure and ground state.", "r²SCAN can choose the wrong magnetic order, or give one to a crystal that really has none."], "caution": "The crystal's structure or ground state is in some doubt; see the notes after the results.", "values": {"is_altermagnet": false, "largest_spin_moment_within_a_sphere_μB": 2.02}, "structure": {"cell": {"a": 4.059, "c": 9.258}, "sites": [["Ba", "1a", 0, 0, 0], ["Ba", "2h", 0.5, 0.5, 0.2883], ["Co", "1b", 0, 0, 0.5], ["O", "1c", 0.5, 0.5, 0], ["N", "2g", 0, 0, 0.309]], "relaxed_in": "r²SCAN", "starting_structure": "a calculated one, made by putting other elements into a structure from the Materials Project or the Crystallography Open Database and relaxing it with the learned potential PET-OMat"}, "ground_state": {"method": "r²SCAN", "program": "dft", "energy_above_hull_meV_per_atom": 23, "magnetic_order": "antiferromagnetic"}, "notes_on_the_results": {"notes": ["It isn't an altermagnet, since a translation takes one spin's atoms to the other's, which makes the two spins' bands the same at every k-point.", "The remaining notes are on the crystal's structure and ground state.", "Without a U, the gap in r²SCAN of a compound with moments on an open d shell can be several times too narrow."]}}